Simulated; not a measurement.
{"formula": "ScPt4In3", "space_group": "I4/mmm", "property": "relaxed structure and formation energy", "method": {"name": "r²SCAN", "program": "our DFT code", "known_error": "On alloys and other crystals with few anions or none in our tests, it missed measured formation enthalpies by 0.05 eV per atom and volumes by 1.5% on average. Its competing phases and elements may have used any of our builds. Put on one zero, their energies agreed within 0.13 meV per atom in nine of ten, but about one magnetic run in fifty ended in another state."}, "notes": ["DFT took every step of the relaxation. No distortion of lower symmetry was looked for, except any that an order of spins or orbitals brings, so the crystal may be unstable against one.", "The values with spin–orbit coupling rest on a further run, with no atom moved. All the others leave it out. In our tests on six compounds, our DFT code and VASP differed by 0.01 eV per atom on average in the coupling's effect on the formation energy.", "The hull is built from a list of measured and predicted phases of these elements, in the same method. Most of those were relaxed by a learned potential and then loosely by DFT, which in a few left the potential's cell as it was.", "In our tests the cohesive energies of 22 transition metals missed by 0.4 eV per atom on average, and a compound carries its elements' errors in proportion.", "The states at the Fermi level are averaged over about 0.1 eV.", "A label such as In1 counts that element's sites, in the structure's order.", "The formation energy is relative to hcp Sc (ferromagnetic in r²SCAN, unlike the real metal; the moments lower that metal by about 40 meV per Sc atom), fcc Pt and tetragonal In.", "Our list of phases has no other structure of this formula, so none was compared."], "caution": "Some of these results are doubtful; see the notes after them.", "structure": {"cell": {"a": 4.558, "c": 13.568}, "sites": [["Sc", "2a", 0, 0, 0], ["Pt", "8g", 0, 0.5, 0.1237], ["In", "2b", 0, 0, 0.5], ["In", "4e", 0, 0, 0.2499]], "relaxed_in": "r²SCAN", "before_relaxation": {"source": "a calculated one from the Alexandria database", "space_group": "I4/mmm", "cell": {"a": 4.749, "c": 12.815}, "sites": [["Sc", "2a", 0, 0, 0], ["Pt", "8g", 0, 0.5, 0.1245], ["In", "2b", 0, 0, 0.5], ["In", "4e", 0, 0, 0.2491]]}}, "values": {"formation_energy_eV_per_atom": -0.749, "energy_above_hull_meV_per_atom": 101, "cohesive_energy_eV_per_atom": 4.99, "band_gap_eV": 0.0, "states_at_fermi_level_per_eV_per_atom": 0.28, "unenhanced_sommerfeld_coefficient_mJ_per_K2_per_mol_of_atoms": 0.65, "density_g_per_cm3": 13.78, "volume_Å3_per_atom": 17.62, "magnetic_order": "none", "formation_energy_with_spin_orbit_eV_per_atom": -0.706, "band_gap_with_spin_orbit_eV": 0.0, "states_at_fermi_level_with_spin_orbit_per_eV_per_atom": 0.3, "dimensions_of_bonding": 3, "is_polar": false, "nearest_neighbours_Å": {"Pt–In": 2.83, "Sc–Pt": 2.83}, "neighbours": {"Sc": "8 Pt at 2.83 Å and 6 In (4 at 3.22 and 2 at 3.39 Å)", "Pt": "2 Sc at 2.83 Å, 6 In (2 at 2.83 and 4 at 2.85 Å) and 4 Pt at 3.22 Å", "In1": "8 Pt at 2.83 Å and 4 Sc at 3.22 Å", "In2": "8 Pt at 2.85 Å, 5 In (4 at 3.22 and 1 at 3.39 Å) and 1 Sc at 3.39 Å"}, "lowest_mixture_of_other_formulas": [{"formula": "PtIn2", "space_group": "Fm-3m", "share_of_atoms": 0.562, "formation_energy_eV_per_atom": -0.608, "structure_is_from": "the Materials Project"}, {"formula": "ScPt3", "space_group": "Pm-3m", "share_of_atoms": 0.25, "formation_energy_eV_per_atom": -1.119, "structure_is_from": "the Materials Project"}, {"formula": "ScPt2", "space_group": "I4_1/amd", "share_of_atoms": 0.188, "formation_energy_eV_per_atom": -1.218, "structure_is_from": "Alexandria"}], "energy_above_that_mixture_meV_per_atom": 101}, "notes_on_the_results": {"notes": ["Started from a learned potential's guess instead, DFT relaxes the crystal into another form, which isn't clearly lower.", "No lower state came from starting with parallel spins."]}, "run_times": {"relaxation_and_ground_state": ["The learned potential PET-MAD, first guess at the structure, which DFT may not use (8 atoms): 19 s on 4 vCPUs (AMD EPYC).", "Our DFT code, r²SCAN single point, 10 runs (8 atoms): from 5 s (200 k-points, spin-polarised, light settings) to 10 s (600 k-points) on 4 vCPUs (AMD EPYC), summing to 74 s.", "Our DFT code, r²SCAN relaxation, 4 runs (8 atoms): from 6 s (100 k-points, 4 steps) to 14 s (256 k-points, 5 steps) on 4 vCPUs (AMD EPYC), summing to 40 s.", "Our DFT code, r²SCAN relaxation, 2 runs (8 atoms, 4 steps): 7 s (600 k-points) and 9 s (800 k-points) on 16 vCPUs (AMD EPYC).", "Our DFT code, r²SCAN single point with band energies (8 atoms, 288 k-points, bands at 153 k-points): 17 s on 4 vCPUs (AMD EPYC).", "Our DFT code, r²SCAN single point with density of states (8 atoms, 147 k-points, 1,176-point k-mesh for the density of states): 16 s on 4 vCPUs (AMD EPYC).", "Our DFT code, r²SCAN+SOC single point with density of states (8 atoms, 147 k-points, 1,176-point k-mesh for the density of states): 15 s on 16 vCPUs (AMD EPYC).", "Together these used 19 vCPU-minutes."]}}